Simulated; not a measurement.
{"formula": "Cd2Co3O8", "space_group": "P-1", "property": "electric field gradients and quadrupole couplings", "method": {"name": "r²SCAN+U (U = 2.3 eV on Co)", "program": "dft", "known_error": "In our tests on 74 crystals, none a known magnet or with a U, 83 quadrupole couplings lay typically 10% from the measured ones, but small ones can be far off, and in four salts with nearly degenerate d orbitals Fe's Mössbauer splittings were mostly 1.6 to 3 times too large."}, "notes": ["The gradients are for atoms at rest. Vzz is the tensor's principal value of largest size. A coupling is the size of eQVzz/h, for the isotope's tabulated quadrupole moment Q (Stone, IAEA, INDC(NDS)-0833, 2021). A site's number counts its element's sites in the structure's order.", "The gradients are those of the magnetic state, whose order, uneven filling of the orbitals or slight distortion can give a site a gradient or an asymmetry that the structure's symmetry forbids. Where it makes a site's atoms differ, the largest is given. An NQR line leaves out the hyperfine field of that order, which would split it.", "The remaining notes are on the crystal's structure and ground state.", "In our tests on oxides, the gap in r²SCAN with a U missed measured ones by 0.5 eV on average, and was about as often too wide as too narrow.", "r²SCAN+U can choose the wrong magnetic order, or give one to a crystal that really has none.", "With a U, an order of the d orbitals can distort a crystal far more than it really does."], "caution": "The crystal's structure or ground state is in some doubt; see the notes after the results.", "values": {"sites": {"Cd": {"Vzz_1e21_V_per_m2": -6.27, "asymmetry": 0.48}, "Co1": {"Vzz_1e21_V_per_m2": -14.1, "asymmetry": 0.25, "Vzz_axis": "towards a neighbouring O", "isotope": "59Co", "quadrupole_coupling_size_MHz": 143, "highest_NQR_line_MHz": 30.5}, "Co2": {"Vzz_1e21_V_per_m2": -14.3, "asymmetry": 0.12, "Vzz_axis": "towards a neighbouring O", "isotope": "59Co", "quadrupole_coupling_size_MHz": 145, "highest_NQR_line_MHz": 31.1}, "O1": {"Vzz_1e21_V_per_m2": -8.91, "asymmetry": 0.16, "isotope": "17O", "quadrupole_coupling_size_MHz": 5.52, "highest_NQR_line_MHz": 1.65}, "O2": {"Vzz_1e21_V_per_m2": -7.98, "asymmetry": 0.23, "isotope": "17O", "quadrupole_coupling_size_MHz": 4.94, "highest_NQR_line_MHz": 1.47}, "O3": {"Vzz_1e21_V_per_m2": -3.42, "asymmetry": 0.43, "isotope": "17O", "quadrupole_coupling_size_MHz": 2.12, "highest_NQR_line_MHz": 0.614}, "O4": {"Vzz_1e21_V_per_m2": -8.47, "asymmetry": 0.42, "isotope": "17O", "quadrupole_coupling_size_MHz": 5.24, "highest_NQR_line_MHz": 1.52}}}, "structure": {"cell": {"a": 4.875, "b": 5.705, "c": 6.049, "alpha": 62.59, "beta": 72.63, "gamma": 89.78}, "sites": [["Cd", "2i", 0.17, 0.7166, 0.5563], ["Co", "1a", 0, 0, 0], ["Co", "2i", 0.4935, 0.2563, 0.9992], ["O", "2i", 0.1081, 0.6806, 0.1973], ["O", "2i", 0.1123, 0.1238, 0.201], ["O", "2i", 0.407, 0.0914, 0.8053], ["O", "2i", 0.4601, 0.5924, 0.7938]], "relaxed_in": "r²SCAN+U (U = 2.3 eV on Co)", "starting_structure": "a calculated one, made by putting other elements into a structure from the Materials Project or the Crystallography Open Database and relaxing it with the learned potential PET-OMat"}, "ground_state": {"method": "r²SCAN+U", "program": "dft", "energy_above_hull_meV_per_atom": 36, "magnetic_order": "ferrimagnetic", "kind_of_order_is_decided_in_this_method": false}, "notes_on_the_results": {"notes": ["By Löwdin's projections, Co1's d orbitals hold 7.07 electrons, and dxy + dx²−y² − (dxz + dyz)/2 − dz² is −0.56, with z along the axis of Vzz; Co2's d orbitals hold 7.09 electrons, and dxy + dx²−y² − (dxz + dyz)/2 − dz² is −0.55, with z along the axis of Vzz. These counts move charge from anions to cations, so they compare only between sites with like neighbours, and to about 0.03 electron. A positive imbalance makes Vzz more positive, but uneven p orbitals, which aren't counted, often outweigh it.", "The remaining notes are on the crystal's structure and ground state.", "The crystal's relaxation began in space group C2/m with 13 atoms in the primitive cell, and didn't keep that symmetry.", "The magnetic order is undecided, since the lowest states are too close to rank with confidence.", "The electrons with a U may settle in several states, and this is the lowest that a search found in this cell."]}, "run_times": {"this_property": ["r²SCAN+U single point with electric field gradients (13 atoms, 288 k-points, spin-polarised): 2.2 min on 16 vCPUs (Intel Xeon).", "r²SCAN+U single point (13 atoms, 288 k-points, spin-polarised): 3.0 min on 16 vCPUs (Intel Xeon).", "Together these used 83 vCPU-minutes."]}}